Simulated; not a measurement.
{"title": "As₂(g) → As₂*, on GaAs(001)-c(4×4)β", "sort": "adsorption of a growth species", "process": "epitaxy on GaAs from the vapour, or its doping, pretreatment or contamination", "equation": "As₂(g) → As₂*", "surface": "GaAs(001)-c(4×4)β: blocks of three As dimers on a whole layer of As. It is clean. In the equation, * marks a group on the surface.", "molecules": ["diarsenic"], "series": [{"series": "adsorption of a growth species, as the reaction changes (crystal: GaAs; face: (001)-c(4×4)β; cover: none)", "what_changes": "the reaction", "here": "As₂(g) → As₂*"}, {"series": "adsorption of a growth species, as the crystal changes (reaction: As₂(g) → As₂*; face: (001)-c(4×4)β; cover: none)", "what_changes": "the crystal", "here": "GaAs"}, {"series": "adsorption of a growth species, as the face changes (reaction: As₂(g) → As₂*; crystal: GaAs; cover: none)", "what_changes": "the face", "here": "(001)-c(4×4)β"}], "method": {"slab": "The slab has 8 atomic layers, and was built at the bulk's r²SCAN+rVV10 lattice constants. Its lowest two layers are held, as is the underside's ending of H on three dangling bonds in four. The top's reconstruction and cover were chosen, and weren't tested against others. For this record DFT relaxed all but the 28 held atoms of the slab's 74 (Ga₂₄As₃₈H₁₂), in a periodic cell of 11.30 by 11.30 Å at 90° (1.28 nm²) that is 25 Å high.", "dft": "Plane-wave PAW DFT in our DFT code, with a cutoff of 510 eV (around which the plane waves fade out), a 2×2 mesh of k-points shifted from Γ by 0.5 and 0.5 of a step, Gaussian smearing of 0.02 eV and a dipole correction. Each gas is one molecule in a box, at the same cutoff. Structures were converged on r²SCAN+rVV10's own forces, to 0.03 eV/Å unless a doubt says otherwise, by our optimiser, in which a learned potential only chooses the next point. Each energy is then a single point with a search for lower electronic states, magnetic ones included. The values in HSE06-D3(BJ), rev-vdW-DF2, RPBE and ωB97M-V are such single points on r²SCAN+rVV10's structures, and not those methods' own minima or saddles. RPBE has no dispersion term, so can put a state that dispersion binds, as it does a large adsorbed molecule, far too high.", "search": "Where a state's sites or forms were searched, that was done with the potential PET-MAD (PET-MAD-S 1.6, learned from r²SCAN without spin), with D3(BJ) added. DFT relaxed the lowest few, and its lowest is given, passing over any that were seen to have split or swapped atoms. A lower form may exist. Further starts, with the molecule across two opened dimers, were built by rule. The potential also began with the molecule inside the surface's bonds, and from the forms that like molecules took on like faces."}, "known_errors": ["This sort of step hasn't been checked against measurements. Where 17 of our saddles' energies from the gas were set against experiments, mostly for small molecules on silicon and metals, r²SCAN+rVV10 was off by 0.38 eV on average (70% of their mean size), and too low in 16. On the same structures the error was 0.30 eV (55%) in rev-vdW-DF2, 0.28 eV (51%) in RPBE.", "On our structures, mostly of non-metals, VASP's single points repeated 133 of r²SCAN+rVV10's barriers to 0.008 eV on average (1% of their mean size), and 159 reaction energies to 0.012 eV (1%). A finer k-mesh moved such values by under 0.01 eV on average (under 1%), and by 0.17 eV at most.", "Energies are electronic ones, extrapolated to no smearing, with no zero-point, thermal or entropy terms and no spin–orbit coupling. They hold for this slab and coverage, and the slab's size wasn't varied for this case."], "doubts": ["Some of these results are doubtful; see the notes after them."], "values": [{"quantity": "adsorption energy", "definition": "The energy with the molecule in the lowest place that was found, less that of the surface and the molecule apart, so it's negative where it binds. No path from the gas was calculated.", "eV": {"r²SCAN+rVV10": -1.93, "HSE06-D3(BJ)": -2.34, "rev-vdW-DF2": -1.62, "RPBE": -0.91, "ωB97M-V": -1.8}, "agreement": "The slab's 4 methods with dispersion agree on the sign, and span 0.72 eV, or 37% of r²SCAN+rVV10's value. RPBE, without dispersion, has the same sign as r²SCAN+rVV10."}], "states": {"about": "All of these are r²SCAN+rVV10's, unless a key names another method. An atom's number is its place in the cell, and a bonded neighbour is any atom within about 1.3 times the sum of the covalent radii, which at a saddle can be a mere contact. Bader's charges are left out where their basins were doubtful, and on a slab with covalent bonds between like atoms, where their signs can mislead. Löwdin's are on another scale, and are too positive by the electrons that their orbitals miss, as their mean shows. A slab's gap and edges are those of the whole thin slab at its k-points, surface states and underside included, so they aren't the material's own. Those points omit Γ, so they can overstate even the slab's gap, and serve only to compare states. Where a molecule has no bound empty level, its LUMO is a state of its box. The dipole is the whole cell's, and is positive where its positive end is on top.", "each": [{"state": "the surface", "formula": "Ga₂₄As₃₈H₁₂", "forms_relaxed_by_dft": 1, "loewdin_charges_e": {"mean of all atoms": 0.03}, "gap_eV": {"r²SCAN+rVV10": 1.23, "HSE06-D3(BJ)": 1.67}, "band_edges_from_the_vacuum_eV": {"r²SCAN+rVV10": {"highest_filled": -5.29, "lowest_empty": -4.06}, "HSE06-D3(BJ)": {"highest_filled": -5.5, "lowest_empty": -3.84}}, "dipole_e_Å": -0.42}, {"state": "As₂ in the gas", "formula": "As₂", "bonded_neighbours_Å": {"As1": "As2 2.09", "As2": "As1 2.09"}, "loewdin_charges_e": {"As1": 0.06, "As2": 0.06, "mean of all atoms": 0.06}, "homo_lumo_gap_eV": {"r²SCAN+rVV10": 3.47, "HSE06-D3(BJ)": 4.04}}, {"state": "As₂ on the surface", "formula": "Ga₂₄As₄₀H₁₂", "forms_relaxed_by_dft": 10, "bonded_neighbours_Å": {"As75": "As5 2.51, As1 2.51, As76 2.52", "As76": "As6 2.51, As4 2.51, As75 2.52"}, "loewdin_charges_e": {"As75": 0.06, "As76": 0.04, "mean of all atoms": 0.03}, "gap_eV": {"r²SCAN+rVV10": 1.28, "HSE06-D3(BJ)": 1.72}, "band_edges_from_the_vacuum_eV": {"r²SCAN+rVV10": {"highest_filled": -5.23, "lowest_empty": -3.95}, "HSE06-D3(BJ)": {"highest_filled": -5.45, "lowest_empty": -3.72}}, "dipole_e_Å": -0.36, "positions_Å": "As1 6.02 -0.05 16.80; As4 5.52 -5.61 16.76; As5 2.98 -3.08 16.82; As6 8.55 -2.59 16.78; As75 4.87 -1.94 18.00; As76 6.65 -3.72 17.97"}]}, "notes_on_the_results": {"doubts": ["With the molecule on it, the slab's own As1–As5 and As4–As6 parted, so the adsorption energy includes that opening."]}, "run_times": ["relaxations with the learned potential PET-MAD and D3(BJ), 2 runs (76 atoms): 129 to 314 s each on 8 vCPUs (AMD EPYC, Intel Xeon).", "r²SCAN+rVV10 relaxation in our DFT code, with the learned potential PET-MAD choosing the steps, 11 runs (74 to 76 atoms): 61 to 576 s each on 16 vCPUs (AMD EPYC, AMD EPYC 9755, Intel Xeon).", "r²SCAN+rVV10 single point in our DFT code, with a search for lower electronic states, 11 runs (74 to 76 atoms): 103 to 480 s each on 16 vCPUs (AMD EPYC, AMD EPYC 9755, Intel Xeon).", "rev-vdW-DF2 single point in our DFT code, with a search for lower electronic states, 2 runs (74 to 76 atoms): 99 to 128 s each on 16 vCPUs (AMD EPYC).", "RPBE single point in our DFT code, with a search for lower electronic states, 2 runs (74 to 76 atoms): 103 to 141 s each on 16 vCPUs (AMD EPYC, Intel Xeon).", "HSE06-D3(BJ) single point in our DFT code, with a search for lower electronic states, 2 runs (74 to 76 atoms): 23 to 24 s each on one H100.", "ωB97M-V single point in our DFT code, with a search for lower electronic states, 2 runs (74 to 76 atoms): 57 to 62 s each on one H100.", "r²SCAN+rVV10 relaxation of a molecule in our DFT code, with the learned potential PET-MAD choosing the steps (2 atoms): 14 s on 8 vCPUs (AMD EPYC).", "r²SCAN+rVV10 single point of a molecule in our DFT code, with a search for lower electronic states (2 atoms): 20 s on 8 vCPUs (AMD EPYC).", "rev-vdW-DF2 single point of a molecule in our DFT code, with a search for lower electronic states (2 atoms): 10 s on 8 vCPUs (AMD EPYC).", "RPBE single point of a molecule in our DFT code, with a search for lower electronic states (2 atoms): 8 s on 8 vCPUs (AMD EPYC).", "HSE06-D3(BJ) single point of a molecule in our DFT code, with a search for lower electronic states (2 atoms): 11 s on 8 vCPUs (AMD EPYC).", "ωB97M-V single point of a molecule in our DFT code, with a search for lower electronic states (2 atoms): 32 s on 8 vCPUs (AMD EPYC)."]}